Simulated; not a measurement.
{"step": "HCHO* → CH2* + O*", "face": "C54-TiSi₂(131)", "about": "Part of a network of reactions for the thermal atomic layer deposition of TiSi2 on itself. The slab was cut from the crystal at rev-vdW-DF2's lattice (a = 4.805, b = 8.267, c = 8.541 Å), and is 7.5 Å thick, with its lowest 50% of atoms held and Si and Ti outermost. In rev-vdW-DF2 its surface energy is 10% above that of the lowest face that was tried, (111), at chemical potentials midway between those of the film's equilibria with its two neighbouring solids. In rev-vdW-DF2's tests of this slab with Cl, CO and an adatom, a finer k-mesh than the energies' moved an energy of adsorption by up to 0.01 eV (0.8%), a wider cell (where the site was the same) by 0.008 eV (0.5%), and more held layers by 0.01 eV (0.7%), where the percentages are of those energies' mean size. By rev-vdW-DF2's static energies this ending would take up more Si even at the film's Si-poor limit, so a lone fragment here binds to a face that would probably be partly covered. The film is taken to be this form of the crystal, though it may grow in another, or be amorphous.", "method": "Plane-wave PAW DFT in our DFT code. rev-vdW-DF2 made the structures and vibrations, from starts that learned potentials proposed, and r²SCAN+rVV10, optB88-vdW and RPBE are single points on those structures. optB88-vdW is close kin to rev-vdW-DF2, so their agreement shows little, and RPBE has no dispersion, so it binds large fragments too weakly. A star marks what is adsorbed. Each fragment is alone in its cell on a clean face, where a film that grows is crowded and rough. Energies are electronic, with no zero-point energy unless they say so. The slab is Ti24Si48, with its lowest 36 atoms held, in a cell of 1.11 nm² by 22.5 Å, with a dipole correction. Its k-mesh is 2×2 shifted for structures and 3×3 shifted for energies, which are extrapolated from a Gaussian smearing of 0.2 eV. Each energy had a search for lower electronic states. rev-vdW-DF2's also tested for a magnet, and the other methods have spin only where it found one. Wavenumbers are with the slab held still, so by the reduced mass the stretch of a bond to one of its atoms is too low, by up to about half where that atom is much the lighter. Reactants and products are each at their lowest found, and apart, from runs that aren't among those timed here. Free molecules and solids were relaxed in rev-vdW-DF2 too, in cells and meshes of their own, and each method has one cutoff for them and the slab. Atoms count as bonded within 1.22 times the sum of their covalent radii plus 0.1 Å, and hollows of different stacking aren't told apart.", "search": "The learned potential PET-MAD began 18 scans and 40 guesses with the bonds half made, and refined the lowest, which it also tried at 24 other places. Another learned potential climbed from 32 copies of the lowest tops. DFT tried 4 of the lowest paths, and a lower one may exist. Moves between sites and conformers are taken to be faster than the step. One calculator jumped between all these structures, which is the likely cause of any warning on its trajectory's energy.", "known_errors": ["Against 15 barriers of small molecules on Ru, Rh, Ir and NiAl, derived from measurements (three are those of functionals that match molecular beams, one of them RPBE), the mean absolute error was 0.41 eV (46% of the mean size) in rev-vdW-DF2, 0.50 (55%) in r²SCAN+rVV10, 0.35 (39%) in optB88-vdW and 0.16 (18%) in RPBE. On average rev-vdW-DF2 put the 7 from the gas 0.56 eV (77%) too low, the 5 splittings on the surface 0.29 eV (31%) too low and the 3 recombinations 0.28 eV (22%) too high. In rev-vdW-DF2, 29 differences between them of over 0.2 eV (0.87 on average) were 58% off, and 86% had the right sign. So rev-vdW-DF2 missed our pass mark (0.2 eV and 25%, with differences under 50% off and 85% right in sign). RPBE met it. Trends between faces are barely tested. No measured case had a halogen, a precursor or a large ligand, or was on Mo or a silicide.", "A random 162 steps were searched again on PET-MAD alone, about three times as hard and from another seed. In rev-vdW-DF2 its top was over 0.1 eV lower (about 14% of a typical barrier) in 24, and that much higher in 11. Only 10 of the lower ones were converged saddles that lead to the products, and those were at most 0.5 eV lower.", "As a test of the program alone, VASP made r²SCAN+rVV10 single points on the same structures for 1099 steps of smaller fragments without spin. Its barriers differed from our DFT code's by a mean 0.004 eV (0.6% of their mean size), and by at most 0.03."], "outcome": "The top is a saddle that was converged on DFT's forces, with a negative curvature along its mode. DFT relaxations from its two sides gave the structures before and after it. Those could stop at 0.05 eV/Å, so either may be a shelf and no true minimum.", "top_above_the_reactants_eV": {"rev-vdW-DF2": 0.77, "r²SCAN+rVV10": 0.85, "optB88-vdW": 0.81, "RPBE": 0.86, "range": "0.09 eV, 11% of their mean size (0.08 eV without RPBE)"}, "top_above_the_free_molecule_eV": {"rev-vdW-DF2": -1.54, "r²SCAN+rVV10": -1.61, "optB88-vdW": -1.54, "RPBE": -0.8, "range": "0.81 eV, 59% of their mean size (0.07 eV without RPBE)", "signs": "agree"}, "reaction_energy_eV": {"rev-vdW-DF2": -1.55, "r²SCAN+rVV10": -1.74, "optB88-vdW": -1.55, "RPBE": -1.34, "range": "0.40 eV, 26% of their mean size (0.19 eV without RPBE)", "signs": "agree"}, "rates": {"about": "By transition-state theory, at kT/h over the highest in free energy of the top and the two sides, with no tunnelling, diffusion or count of equivalent paths. Where two fragments meet, a constant is per site, and is to be multiplied by both coverages. The adsorbate's atoms vibrate harmonically on a rigid slab, with imaginary modes and those under 50 cm⁻¹ raised to that, which understates the entropy of what is loosely bound.", "°C": [200, 300, 400], "forward": {"rev-vdW-DF2_zero_point_change_to_the_top_eV": -0.08, "rev-vdW-DF2_prefactor_over_the_top_at_300_°C_per_s": "6.6e+12", "log10_rate_constant_per_s": {"rev-vdW-DF2": [5.4, 6.8, 7.7], "r²SCAN+rVV10": [4.5, 6.0, 7.1], "optB88-vdW": [5.0, 6.4, 7.4], "RPBE": [4.5, 6.0, 7.0], "range": [0.9, 0.8, 0.7], "range_without_RPBE": [0.9, 0.8, 0.6]}}, "backward": {"rev-vdW-DF2_zero_point_change_to_the_top_eV": 0.01, "rev-vdW-DF2_prefactor_over_the_top_at_300_°C_per_s": "1.0e+13", "log10_rate_constant_per_s": {"rev-vdW-DF2": [-11.9, -7.5, -4.4], "r²SCAN+rVV10": [-14.8, -9.9, -6.5], "optB88-vdW": [-12.2, -7.8, -4.7], "RPBE": [-10.6, -6.5, -3.6], "range": [4.2, 3.4, 2.9], "range_without_RPBE": [2.9, 2.4, 2.1]}}, "from_the_gas": {"about": "Of an ideal gas that is trapped at every collision, and then either leaves or takes this step, on 15 sites a nm².", "collisions_per_site_and_s_at_10_Pa": [15000.0, 13000.0, 12000.0], "log10_chance_per_collision": {"rev-vdW-DF2": [0.0, 0.0, 0.0], "r²SCAN+rVV10": [0.0, 0.0, 0.0], "optB88-vdW": [0.0, 0.0, 0.0], "RPBE": [0.0, 0.0, 0.0], "range": [0.0, 0.0, 0.0], "range_without_RPBE": [0.0, 0.0, 0.0]}}}, "in_rev-vdW-DF2": {"apart": {"HCHO*": "C to 1 Si; O to 1 Ti", "CH2*": "C to 1 Si and 2 Ti; H to 1 Ti", "O*": "O to 1 Si and 2 Ti"}, "along_the_path": {"before": {"eV_against_the_top_on_the_structures_mesh": -0.75, "parting_C1–O4_Å": 1.4, "bonded": "C to 1 Si and 1 Ti; H to 1 Ti; O to 1 Ti"}, "top": {"eV_against_the_top_on_the_structures_mesh": 0.0, "parting_C1–O4_Å": 1.89, "bonded": "C to 1 Si and 2 Ti; H to 1 Ti; O to 1 Ti"}, "after": {"eV_against_the_top_on_the_structures_mesh": -1.85, "parting_C1–O4_Å": 3.42, "bonded": "C to 1 Si and 2 Ti; H to 1 Ti; O to 1 Si and 1 Ti"}}, "at_the_top": {"bonds_to_the_slab_Å": {"C1–Si(s)": [1.91], "C1–Ti(s)": [2.33, 2.42], "H3–Ti(s)": [2.05], "O4–Ti(s)": [1.74]}, "own_bonds_Å": {"C1–H2": 1.09, "C1–H3": 1.13}, "bader_charge_e": -1.49, "bader_charges_e": {"C1": -0.8, "H2": 0.12, "H3": 0.03, "O4": -0.83}, "work_function_eV": {"clean": 4.38, "with_it": 4.63}, "d_band_centre_of_the_bonded_atoms_when_clean_eV": 1.09, "largest_move_of_a_slab_atom_Å": 0.18, "wavenumbers_cm-1": "472i 134 233 323 499 635 696 786 967 1412 2680 3054", "structure_Å": "C1 0.00 0.00 1.28; H2 0.48 0.19 2.24; H3 -0.57 -0.96 1.42; O4 -1.28 1.28 1.80; Ti(s) -0.47 -1.31 -0.60; Ti(s) -1.39 1.59 0.09; Si(s) 1.24 0.51 -0.09"}}, "notes": ["No barrier was sought between the gas and its adsorbed state."], "run_times": ["a search for a fragment's poses with the learned potential PET-MAD (76 atoms): 205 s on 16 vCPUs (Intel Xeon).", "a search for a step's saddles with the learned potential PET-MAD (76 atoms): 721 s on 16 vCPUs (Intel Xeon).", "rev-vdW-DF2 search for a saddle and its ends in our DFT code, with the learned potential PET-MAD choosing the steps, 2 runs (76 atoms): 273 to 994 s each on 16 vCPUs (AMD EPYC).", "rev-vdW-DF2 relaxation of a slab in our DFT code (72 atoms): 31 s on 16 vCPUs (AMD EPYC).", "rev-vdW-DF2 single point on a slab in our DFT code, with a search for lower electronic states, 3 runs (72 to 76 atoms): 17 to 806 s each on 16 vCPUs (AMD EPYC, Intel Xeon).", "r²SCAN+rVV10 single point on a slab in our DFT code, with a search for lower electronic states, 2 runs (72 to 76 atoms): 97 to 107 s each on 16 vCPUs (AMD EPYC).", "optB88-vdW single point on a slab in our DFT code, with a search for lower electronic states, 2 runs (72 to 76 atoms): 41 to 62 s each on 16 vCPUs (AMD EPYC, Intel Xeon).", "RPBE single point on a slab in our DFT code, with a search for lower electronic states, 2 runs (72 to 76 atoms): 27 to 38 s each on 16 vCPUs (AMD EPYC, Intel Xeon).", "searches for saddles and their ends with a learned potential, and not DFT (76 atoms): 15 s on one shared H100.", "rev-vdW-DF2 force constants of an adsorbate by finite differences in our DFT code (76 atoms): 199 s on 16 vCPUs (AMD EPYC)."]}